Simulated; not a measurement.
{"formula": "RbLi6SbO6", "space_group": "R-3m", "property": "Bader charges", "method": {"name": "r²SCAN, with Bader's analysis of the density", "program": "our DFT code", "known_error": "In our tests on over 100 crystals, our DFT code's and VASP's mean charges of an element differed by 0.01 e in the median, and by about 0.3 e at most, in perchlorates, where our DFT code's match a calculation with all the electrons."}, "notes": ["A Bader charge is not an oxidation state: in a salt it's usually smaller, and in an alloy it also counts how the atoms share the space.", "Our own script averages the atoms' charges, and gives any maximum of the density on a bond between two like atoms of a non-metal or metalloid to those atoms.", "The values leave out spin–orbit coupling.", "The remaining notes are on the crystal's structure and ground state.", "The gap in r²SCAN is typically 20 to 30% too narrow, by our tests."], "structure": {"cell": {"a": 8.273, "c": 7.205}, "sites": [["Rb", "3a", 0, 0, 0], ["Li", "18g", 0.343, 0, 0.5], ["Sb", "3b", 0, 0, 0.5], ["O", "18h", 0.1182, 0.8818, 0.6532]], "relaxed_in": "r²SCAN", "starting_structure": "a calculated one, made by putting other elements into a structure from the Materials Project or the Crystallography Open Database and relaxing it with the learned potential PET-OMat"}, "values": {"mean_charges_e": {"Rb": 0.78, "Li": 0.88, "Sb": 2.98, "O": -1.51}, "mean_basin_volumes_Å3": {"Rb": 21.4, "Li": 2.9, "Sb": 9.2, "O": 15.7}}, "ground_state": {"method": "r²SCAN", "program": "our DFT code", "energy_above_hull_meV_per_atom": 0, "magnetic_order": "none"}, "run_times": {"this_property": ["Our DFT code, r²SCAN single point with Bader charges (14 atoms, 7×7×7 k-mesh): 20 s on 4 vCPUs (Intel Xeon)."]}}